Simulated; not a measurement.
{"formula": "YAlO3", "space_group": "Pnma", "property": "relaxed structure and ground state", "method": {"name": "BEEF-vdW", "program": "VASP 6.6.1", "in_general": "The crystal is relaxed with density functional theory in VASP, a plane-wave PAW code, using BEEF-vdW, a nonlocal van der Waals functional that was trained on molecules, solids and surfaces, with spin. DFT starts from a learned potential's guess (PET-MAD or PET-OMat) where that lies near the starting structure, and from the starting structure too where the guess goes far. A few collinear magnetic orders are tried wherever a moment survives, and the relaxation keeps the starting symmetry unless such an order lowers it. All this is at 0 K, for perfectly ordered crystals, without zero-point energy, spin–orbit coupling or a Hubbard U. VASP gives the energies, forces and stresses, and our own optimiser moves the atoms and the cell, with the stress corrected for the finite cutoff."}, "structure": {"cell": {"a": 5.385, "b": 7.457, "c": 5.231}, "sites": [["Y", "4c", 0.0529, 0.25, 0.4878], ["Al", "4a", 0, 0, 0], ["O", "4c", 0.4758, 0.25, 0.5873], ["O", "8d", 0.2056, 0.5459, 0.7053]], "relaxed_in": "BEEF-vdW", "starting_structure": "a calculated one from the Materials Project", "before_relaxation": {"space_group": "Pnma", "cell": {"a": 5.317, "b": 7.372, "c": 5.176}, "sites": [["Y", "4c", 0.0523, 0.25, 0.4881], ["Al", "4a", 0, 0, 0], ["O", "4c", 0.4787, 0.25, 0.5832], ["O", "8d", 0.2066, 0.5439, 0.7063]]}}, "values": {"volume_Å3_per_atom": 10.5, "density_g_per_cm3": 5.18, "formation_energy_eV_per_atom": -3.35, "band_gap_eV": 5.7, "least_direct_gap_eV": 5.72, "magnetic_order": "none"}, "notes_on_the_results": {"notes": ["Relaxed YAlO₃: space group Pnma, 20 atoms in the primitive cell, 10.50 Å³ per atom, 5.18 g/cm³", "Neighbours: Y has 8 O at 2.26 to 2.62 Å [1 more O at 3.04 Å]. Al has 6 O (2 at 1.92, 2 at 1.93 and 2 at 1.95 Å) [AlO₆ octahedron]. O1 has 2 Al at 1.92 Å (151° apart) and 2 Y at 2.26 and 2.34 Å. O2 has 2 Al at 1.93 and 1.95 Å (151° apart) and 3 Y (1 at 2.30, 1 at 2.49 and 1 at 2.62 Å). The shortest Y–Al distance is 3.05 Å, Y–Y 3.67 Å and Al–Al 3.73 Å.", "Formation energy: −3.350 eV per atom, from hcp Y (space group P6_3/mmc), fcc Al (space group Fm-3m) and O₂ molecules.", "Magnetism: no moments survive from a start with parallel spins.", "Band gap (BEEF-vdW): 5.70 eV, indirect, from Γ to a point near k = (0, 0, 0.17). At their nearest, the two edges' k-points lie 0.20 Å⁻¹ apart. The least direct gap is 5.72 eV, at Γ. Here k is in the reciprocal axes of the conventional cell."]}, "run_times": {"this_calculation": ["VASP, BEEF-vdW single point, 2 runs (20 atoms): 59 s (96 k-points) and 1.9 min (24 k-points, spin-polarised, light settings) on 32 vCPUs.", "The learned potential PET-OMat, finite-difference Hessian to precondition DFT's relaxation (20 atoms): 14 s on 4 vCPUs (AMD EPYC).", "VASP, BEEF-vdW relaxation (20 atoms, 24 k-points, 4 steps): 2.8 min on 32 vCPUs (AMD EPYC).", "VASP, BEEF-vdW single point with band energies (20 atoms, 54 k-points, bands at 84 k-points): 3.3 min on 32 vCPUs (AMD EPYC).", "Together these used 4.8 vCPU-hours."]}}